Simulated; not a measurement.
{"property": "core-level binding energies and their shifts (XPS)", "surface": "bare CoSi₂(111), ending in a Si–Co–Si trilayer", "species": "MeSH (methanethiol), adsorbed whole. Its S is bonded to 1 Co of the surface.", "structure_from": "r²SCAN+rVV10 in our DFT code relaxed it, after a search with a learned potential. It's the lowest structure found in which the adsorbate stays whole, and its reactions, which may lead lower, weren't searched for. In that functional it lies at -1.14 eV from the clean slab and the free adsorbate.", "series": ["Core levels after adsorption of H2S and the thiols, RSH, on bare CoSi₂(111), ending in a Si–Co–Si trilayer, changing the group R", "Core levels after adsorption of MeSH on bare silicides and aluminides, changing the compound"], "slab": "The slab was cut from the bulk crystal, with 3 Si–Co–Si trilayers. The lowest is held at the bulk's places. Here its cell has 54 Si, 27 Co, C, S and 4 H in all, on 1.10 nm², which makes 0.91 of the added species per nm².", "definition": "A binding energy is the energy that takes one electron out of that atom's core shell, with the other electrons relaxed and the nuclei held, as in the main line of an X-ray photoelectron spectrum (XPS). It counts from the Fermi level. For a shift from a gas, the clean face's work function is added. A shift is this line less the other, so that a positive one is a higher binding energy. Its initial-state part is the change in the depth of the shell's Kohn–Sham level without a hole, and its final-state part is the rest, which is negative where the hole is better screened. Satellites, multiplets and vibrations are left out.", "method": "Plane-wave PAW DFT in VASP 6.6.1, in r²SCAN, RPBE and PBEsol, all on that one structure, with a cutoff of 450 eV, real-space projectors, Gaussian smearing of 0.15 eV, a shifted 3×3 mesh, and the Coulomb kernel cut off across the vacuum. The PAW files are Si_GW, Co, C, S_GW and H. Each energy is the difference of two self-consistent total energies, with and without the hole (ΔSCF). The hole is spherical and has no spin, and the rest of the core is frozen. The runs have no spin. The electron goes to the Fermi level. Our own classical correction, for a charge and its mirror image with the calculated dipole, takes out the repulsion of the hole's periodic images. Charges are Bader's, from critic2, and count the hole's own. They're only a rough guide to a shift, since a hole makes its atom's basin swell, and the border between two atoms of one element moves easily. So a species' gain of Bader electrons overstates what the hole draws from the slab, most of all where its atom is bonded to the surface. A bond here is a distance within about 0.4 Å of the sum of two covalent radii.", "scale": "The calculation gives only differences, so each functional is made to match one measured line of each element, which no shift depends on: S 2p3/2 at 170.2 eV in H2S gas (as given by Jolly, 1980); C 1s at 290.84 eV in CH4 gas (as given by Wang and Chong, 2025); Co 2p3/2 at 778.06 eV from the Fermi level in CoTe₂ (as given by Shelke et al., 2025); Si 2p3/2 at 107.1 eV in SiH4 gas (our estimate from the 107.3 eV that Ozaki et al., 2016 give for Si 2p, which we take for the doublet's centre).", "known_errors": "Our lab check was on faces of metals, clean and with atoms or small molecules. r²SCAN missed 19 measured shifts of the substrate's own top atoms by 0.07 eV on average, or 20% of their mean size (RPBE by 0.06 eV and PBEsol by 0.06 eV), and by 0.1 at most, and had the right sign in 15 of the 15 of 0.2 eV or more. It missed 34 binding energies by 0.20 eV on average, or 0.05% (RPBE by 0.26 eV and PBEsol by 0.27 eV), and by 0.7 at most. In a change of those from one species or surface to another it missed by 0.29 eV, or 23% of the changes' mean size. That met our own marks. It had no case like this one, with such a species on this sort of substrate, so these values' errors may be larger. The scale of Co is set in a metallic crystal, and carries over to other materials less well. On such scales r²SCAN's binding energies of gases were off from measurements by -0.1 to +0.1 eV for Sn, -1.2 to -0.3 eV for Ti, -1.1 to -0.3 eV for Cr, +0.3 to +0.4 eV for Fe and +0.2 to +0.9 eV for Co (at most 0.3%), and no other element was tested. A distance between such a line and another element's has that error too, and shifts between like compounds should be surer. On the molecules by which we chose the PAW files, r²SCAN's shifts differed on average from those of all-electron PySCF, whose whole core relaxes, by 0.29 eV for S (6%; 6 molecules; 0.05 eV in the final-state part alone), 0.05 eV for C (1%; 10 molecules; 0.03 eV in the final-state part alone), 0.04 eV for Co (5%; 2 molecules; 0.17 eV in the final-state part alone) and 0.18 eV for Si (7%; 6 molecules; 0.11 eV in the final-state part alone). In tests on Al, Cu or Ru, a line moved by 0.02 eV on average and 0.07 at most with the holes twice as far apart, at the same coverage (6 holes, in PBEsol); by 0.01 eV on average and 0.02 at most with a finer k-mesh (6 holes, in PBEsol); by 0.04 eV on average and 0.14 at most with a cutoff of 600 eV and exact projectors (6 holes, in r²SCAN). At the top of a tall species the holes' distance moved one by 0.11 eV. No thicker slab of a metal was tested. No shift of a surface species from a free molecule was checked against measurements, and such a one also has the error of the face's vacuum level. The lines are for this coverage, and include the field of the species in the other cells. In three PBEsol tests outside metals, a quarter of the coverage moved a line by 0.14 to 0.37 eV, or 14 to 27% of the species' change to the vacuum level. A line also depends on its structure: bonds 0.02 Å shorter moved one molecule's Hf 4f by 0.22 eV.", "substrate": {"about": "Its own lines are of a hole in a supercell of 81 atoms of the bulk crystal, at the slab's calculated lattice. The scales' crystals have lattices of their own, so even a pure metal's line can differ a little from the one that sets its scale.", "binding_energy_eV": {"Co 2p3/2": {"r²SCAN": 778.54, "RPBE": 778.61, "PBEsol": 778.59}, "Si 2p3/2": {"r²SCAN": 99.39, "RPBE": 99.5, "PBEsol": 99.58}}, "clean_face's_work_function_eV": {"r²SCAN": 5.29, "RPBE": 5.06, "PBEsol": 5.2}, "work_function_with_the_species_in_r²SCAN_eV": 4.45}, "lines": [{"line": "S 2p3/2", "atom": "S1", "which_is": "S in MeSH, bonded to H and C, and to Co of the surface", "atoms_like_it_with_itself": 1, "bond_lengths_ang": {"H": [1.36], "C": [1.82], "surface Co": [2.24]}, "height_over_the_clean_face's_outermost_heavy_atom_ang": 1.9, "binding_energy_eV": {"r²SCAN": 163.68, "RPBE": 163.68, "PBEsol": 163.69}, "shifts": [{"from": "free MeSH's S bonded to H and C", "eV": {"r²SCAN": -0.49, "RPBE": -0.71, "PBEsol": -0.62}, "initial-state_part_in_r²SCAN_eV": 2.74, "final-state_part_in_r²SCAN_eV": -3.23}], "in_r²SCAN": {"bader_charge_without_and_with_the_hole_e": [0.03, -0.14], "species'_gain_of_bader_electrons_with_the_hole": 0.66, "correction_for_the_hole's_images_already_included_eV": -0.02}}, {"line": "C 1s", "atom": "C2", "which_is": "C in MeSH, bonded to 3 H and S", "atoms_like_it_with_itself": 1, "bond_lengths_ang": {"H": [1.09, 1.09, 1.09], "S": [1.82]}, "height_over_the_clean_face's_outermost_heavy_atom_ang": 2.8, "binding_energy_eV": {"r²SCAN": 284.77, "RPBE": 284.78, "PBEsol": 284.78}, "shifts": [{"from": "free MeSH's C bonded to 3 H and S", "eV": {"r²SCAN": -1.54, "RPBE": -1.7, "PBEsol": -1.63}, "initial-state_part_in_r²SCAN_eV": 1.23, "final-state_part_in_r²SCAN_eV": -2.77}], "in_r²SCAN": {"bader_charge_without_and_with_the_hole_e": [-0.14, -1.14], "species'_gain_of_bader_electrons_with_the_hole": 0.57, "correction_for_the_hole's_images_already_included_eV": -0.06}}, {"line": "Co 2p3/2", "atom": "Co3", "which_is": "surface Co bonded to 7 Si, and to S of the species", "atoms_like_it_with_itself": 1, "bond_lengths_ang": {"Si": "2.29 to 2.53", "species S": [2.24]}, "height_over_the_clean_face's_outermost_heavy_atom_ang": -0.3, "binding_energy_eV": {"r²SCAN": 778.4, "RPBE": 778.45, "PBEsol": 778.46}, "shifts": [{"from": "the substrate's own line", "eV": {"r²SCAN": -0.14, "RPBE": -0.15, "PBEsol": -0.13}, "initial-state_part_in_r²SCAN_eV": 0.06, "final-state_part_in_r²SCAN_eV": -0.2}], "in_r²SCAN": {"bader_charge_without_and_with_the_hole_e": [-0.64, -0.44], "correction_for_the_hole's_images_already_included_eV": 0.0}}], "agreement_of_the_functionals": {"shifts_whose_sign_they_agree_on": 3, "shifts_whose_sign_they_disagree_on": 0, "their_mean_span": "0.13 eV, or 18% of the shifts' mean size"}, "clean_face's_top_atoms'_binding_energies_in_r²SCAN_eV": ["Co bonded to 7 Si, 0.7 Å deep: 778.24"], "structure": {"about": "In Å, with z along the outward normal. The atoms with lines are numbered, and the rest of the species and the slab's nearest atoms follow.", "cell_ang": [[11.259, 0.0, 0.0], [-5.629, 9.75, 0.0], [0.0, 0.0, 22.0]], "atoms": ["S1 0.00 0.00 0.00", "C2 -1.32 0.88 0.90", "Co3 -0.12 0.09 -2.23", "H -1.45 1.89 0.52", "H -2.23 0.31 0.74", "H -1.05 0.88 1.95", "H 0.99 0.86 0.34", "Si -0.10 2.37 -1.97", "Si -2.09 -1.06 -1.95", "Si 1.87 -1.06 -1.96", "Si -1.97 1.15 -3.33", "Si 1.75 1.15 -3.33", "Si -0.11 -2.06 -3.33", "Si -0.11 0.08 -4.77", "Co -1.99 3.33 -2.58", "Si -3.89 2.26 -1.94"]}, "run_times": ["the ground state of a slab in VASP, in PBEsol and then RPBE and then r²SCAN (87 atoms): 1,607 s on 16 vCPUs (Intel Xeon).", "a core hole of a slab in VASP, in PBEsol and then RPBE and then r²SCAN, 3 runs (87 atoms): 1,391 to 1,482 s each on 16 vCPUs (AMD EPYC)."]}